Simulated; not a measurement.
{"formula": "WMoTe3Se", "space_group": "P-6m2", "property": "refractive index and optical absorption", "method": {"name": "r²SCAN with spin–orbit coupling, by independent particles, with the shift that would give HSE06's gap without the coupling, and without excitons, local fields or phonons", "program": "dft", "known_error": "In our tests it missed 15 measured gaps of compounds of Tl, Pb or Bi by 0.4 eV on average, mostly too low, and eight refractive indices were 4% too high."}, "notes": ["Each transition is smeared by 0.1 eV, which limits how well an onset is placed.", "The remaining notes are on the crystal's structure and ground state.", "The ground state's two gaps alone don't show whether spin–orbit coupling has inverted the bands.", "With spin–orbit coupling a gap in r²SCAN+rVV10 is usually too narrow, unless the bands are inverted, so it needn't be nearer the real one than the gap without."], "caution": "The crystal's structure or ground state is in some doubt; see the notes after the results.", "values": {"refractive_index_at_long_wavelengths": 3.83, "electronic_permittivity": 14.7, "refractive_index_at_589_nm": 4.32, "refractive_index_at_589_nm_by_polarisation": {"across c": 4.61, "along c": 3.8}, "birefringence_at_long_wavelengths": 0.811, "birefringence_at_589_nm": 0.82, "abbe_number": null, "onset_of_direct_absorption_at_1_per_μm_eV": 1.18, "onset_above_band_gap_eV": 0.76, "onset_of_direct_absorption_at_10_per_μm_eV": 1.67, "direct_absorption_at_589_nm_per_μm": 30, "efficiency_of_an_ideal_solar_cell_0.5_μm_thick_by_direct_absorption_percent": 6.1}, "structure": {"cell": {"a": 3.474, "c": 27.927}, "sites": [["W", "1a", 0, 0, 0], ["W", "1b", 0, 0, 0.5], ["Mo", "2h", "1/3", "2/3", 0.2433], ["Te", "2g", 0, 0, 0.1782], ["Te", "2g", 0, 0, 0.3085], ["Te", "2h", "1/3", "2/3", 0.4346], ["Se", "2h", "1/3", "2/3", 0.0576]], "relaxed_in": "r²SCAN+rVV10", "starting_structure": "a calculated one from the Alexandria database"}, "ground_state": {"method": "r²SCAN+rVV10", "program": "dft", "energy_above_hull_meV_per_atom": 34, "magnetic_order": "none"}, "notes_on_the_results": {"notes": ["Every transition is moved up by 0.25 eV, which without the coupling would make the least direct gap 0.65 eV, as in HSE06. The coupling narrows r²SCAN's least direct gap by 0.24 eV, to 0.16 eV, which the shift makes 0.41 eV. It narrows r²SCAN's band gap by 0.24 eV, and the same change turns the 0.65 eV in HSE06 into 0.41 eV.", "Direct absorption that is under 1 per μm, but can still matter in a thick piece, begins at the least direct gap of 0.41 eV.", "Some polarisation reaches 1 per μm at 1.15 eV, and at 1.57 eV all of them do, a spread of 0.42 eV. By axis, it is first reached at 1.15 eV across c and 1.57 eV along c.", "Up to 7 eV, the mean ε₂, smoothed by 0.1 eV, has peaks of 15 at 2.9 eV and 15 at 4.9 eV.", "Light of 589 nm lies above the direct gap, so the index there is the real part of a complex one, which we haven't tested and which can change fast with the wavelength. The mean index doesn't rise from 656 nm to 486, where it is 4.65 and 4.15, so it has no Abbe number.", "Sunlight (AM1.5G) offers 66.9 mA/cm² above the band gap of 0.41 eV, of which a film 500 nm thick on a mirror, with no reflection at its front, absorbs 42.3. With only the radiative loss of a perfect absorber with that gap, a film's efficiency would be 6.1%. That is as uncertain as the absorption near the edge.", "Without the coupling, by the same functional and shift, absorption would reach 1 per μm at 1.38 eV, which is 0.73 eV above its band gap of 0.65 eV; the spread between polarisations would be 0.35 eV; at 589 nm the absorption would be 32 per μm and the index 4.45; a film's efficiency would be 11.7%.", "Local fields would lower the index and the absorption most for light polarised perpendicular to its layers. In our tests on four layered semiconductors, that index less the one within the layers was 0.2 to 0.6 too high, so a large birefringence may be half the real one, and a small one many times too small or of the wrong sign. The shift exceeds the unshifted direct gap with the coupling, so the strength of the absorption near the edge is uncertain. The coupling could be strong enough here to have inverted the bands, which this crystal's symmetry wouldn't show. If it has, this isn't an ordinary insulator's spectrum.", "The onsets share the error of HSE06's gap. In our tests on 27 semiconductors to which it gave under 1 eV, HSE06 missed the measured gap by 0.2 eV on average.", "The remaining notes are on the crystal's structure and ground state.", "In r²SCAN+rVV10, a gap as narrow as this crystal's is often half the real one, or less."]}, "run_times": {"this_property": ["r²SCAN single point, 2 runs (12 atoms): 9 s (49 k-points) and 20 s (242 k-points) on 4 vCPUs (AMD EPYC).", "r²SCAN single point with band energies (12 atoms, 162 k-points, bands at 62 k-points): 16 s on 16 vCPUs (AMD EPYC).", "r²SCAN single point with band energies (12 atoms, 162 k-points, bands at 4 k-points): 18 s on 4 vCPUs (AMD EPYC).", "HSE06 single point with band energies (12 atoms, 64 k-points, bands at 5 k-points): 69 s on 16 vCPUs (AMD EPYC).", "HSE06 single point (12 atoms, 64 k-points): 34 s on 16 vCPUs (AMD EPYC).", "r²SCAN+SOC single point with band energies (12 atoms, 64 k-points, with a search for the band edges over many further k-points): 15 s on 16 vCPUs (AMD EPYC).", "r²SCAN+SOC ground state and band symmetries (12 atoms, 128 k-points): 1.9 min on 16 vCPUs (AMD EPYC).", "r²SCAN+SOC single point with independent-particle optics (12 atoms, 162 k-points, 10,368-point k-mesh for the optics, 332 bands): 27 min on 16 vCPUs (AMD EPYC).", "r²SCAN single point with independent-particle optics (12 atoms, 162 k-points, 10,368-point k-mesh for the optics, 166 bands): 3.5 min on 16 vCPUs (AMD EPYC).", "r²SCAN single point with independent-particle optics (12 atoms, 200 k-points, 166 bands, k·p interpolation between the k-points): 2.0 min on 4 vCPUs (AMD EPYC).", "Together these used 9.5 vCPU-hours."]}}